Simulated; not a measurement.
{"formula": "SrPtN", "space_group": "P4_2/mmc", "property": "band gap", "method": {"name": "HSE06, without phonons or spin–orbit coupling, but for the values that name the coupling", "program": "dft", "known_error": "In our tests HSE06 closed several narrow gaps, of up to 0.3 eV, and an optical one of 0.75 eV. A zero can also be false where the real crystal has a lower symmetry."}, "notes": ["The calculation keeps the crystal's symmetry, so it could miss a gap that needs orbitals or charges to order, or atoms to pair."], "structure": {"cell": {"a": 3.83, "c": 7.683}, "sites": [["Sr", "2e", 0, 0, 0.25], ["Pt", "2b", 0.5, 0.5, 0], ["N", "2c", 0, 0.5, 0]], "relaxed_in": "r²SCAN", "starting_structure": "a calculated one from the Alexandria database"}, "values": {"band_gap_eV": 0.0, "band_gap_with_spin_orbit_eV": 0.0}, "ground_state": {"method": "r²SCAN", "program": "dft", "energy_above_hull_meV_per_atom": 0, "band_gap_eV": 0.0, "band_gap_with_spin_orbit_eV": 0.0, "magnetic_order": "none"}, "notes_on_the_results": {"notes": ["When HSE06 is made self-consistent with spin–orbit coupling, there is still no gap."]}, "run_times": {"this_property": ["HSE06 single point with band energies (6 atoms, 128 k-points, bands at 5 k-points): 38 s on 16 vCPUs (AMD EPYC).", "HSE06 single point (6 atoms, 128 k-points): 18 s on 16 vCPUs (AMD EPYC).", "r²SCAN+SOC single point with band energies (6 atoms, 216 k-points, with a search for the band edges over many further k-points): 9 s on 16 vCPUs (AMD EPYC).", "HSE06+SOC single point (6 atoms, 128 k-points): 1.9 min on 16 vCPUs (AMD EPYC).", "Together these used 48 vCPU-minutes."]}}